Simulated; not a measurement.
{"formula": "Na2SiO3", "space_group": "Cmc2_1", "property": "dielectric response", "method": {"name": "r²SCAN perturbation theory, at 0 K", "program": "dft", "known_error": "In our tests against measurements, in r²SCAN, electronic permittivities of main-group and closed-shell compounds were typically 4% too high (65 crystals), and static ones under 20 were 4% off (85, mostly measured at room temperature)."}, "notes": ["The indices and the reflectance, at normal incidence, hold well below the gap and above the vibrations, and the polarisability is by Clausius and Mossotti's relation. A single permittivity is a mean over directions, and the single index and the reflectance follow from the mean electronic permittivity. The principal indices are listed lowest first, and the birefringence is their spread.", "Tensors have x along a and y in the plane of a and b, and a Born tensor is that of the atom at its site's listed position, with a row for each direction of the field. An element's sites are numbered in the structure's order.", "The listed frequencies are harmonic, at Γ and transverse, with each degenerate set given once. Stability away from Γ wasn't calculated.", "The static permittivity is for a cell that keeps its shape, so it leaves out any part from a piezoelectric strain.", "The remaining notes are on the crystal's structure and ground state.", "The gap in r²SCAN is typically 20 to 30% too narrow, by our tests."], "values": {"static_permittivity": 5.16, "electronic_permittivity": 2.33, "ionic_permittivity": 2.83, "refractive_index": 1.53, "principal_refractive_indices": [1.519, 1.526, 1.534], "birefringence": 0.015, "reflectance_below_the_gap": 0.043, "electronic_polarisability_Å3_per_formula_unit": 5.6, "static_permittivity_tensor": [[4.45, 0, 0], [0, 4.75, 0], [0, 0, 6.27]], "electronic_permittivity_tensor": [[2.31, 0, 0], [0, 2.33, 0], [0, 0, 2.35]], "born_charges_e": [{"site": "Na", "mean": 1.03, "tensor": [[1.04, 0.01, 0], [-0.06, 1.02, 0.01], [-0.01, 0.01, 1.03]]}, {"site": "Si", "mean": 2.83, "tensor": [[2.64, 0, 0], [0, 2.82, -0.24], [0, 0.16, 3.03]]}, {"site": "O1", "mean": -1.73, "tensor": [[-1.04, 0, 0], [0, -1.83, 0.63], [0, 0.74, -2.32]]}, {"site": "O2", "mean": -1.58, "tensor": [[-1.84, 0.26, -0.07], [0.37, -1.51, 0.09], [-0.09, 0.03, -1.39]]}], "infrared_active_frequencies_cm-1": [170, 184, 201, 201, 204, 233, 243, 245, 251, 269, 273, 302, 302, 393, 415, 498, 522, 537, 582, 715, 874, 894, 955, 970, 1022], "permittivity_that_each_adds": [0.03, 0.01, 0.04, 0.0, 0.75, 0.11, 0.0, 0.37, 0.02, 0.46, 0.05, 0.03, 0.0, 0.11, 0.12, 0.19, 0.04, 0.03, 0.04, 0.03, 0.14, 0.06, 0.08, 0.0, 0.13], "other_optical_frequencies_cm-1": [141, 188, 203, 219, 244, 388, 411, 1021], "highest_polar_longitudinal_frequency_cm-1": 1107}, "measured": ["Measured: refractive index 1.52 (at 589 nm).", "Measured: refractive index 1.52 (orthorhombic, single listed value)."], "structure": {"cell": {"a": 10.514, "b": 6.064, "c": 4.795}, "sites": [["Na", "8b", 0.1654, 0.1616, 0], ["Si", "4a", 0, 0.3418, 0.4611], ["O", "4a", 0, 0.4138, 0.1223], ["O", "8b", 0.1299, 0.2116, 0.5179]], "relaxed_in": "r²SCAN", "starting_structure": "a measured one from the Crystallography Open Database"}, "ground_state": {"method": "r²SCAN", "program": "dft", "energy_above_hull_meV_per_atom": 0, "magnetic_order": "none"}, "notes_on_the_results": {"notes": ["Of the 2.83 that the ions add to the mean permittivity, 0.75 comes from the vibration at 204 cm⁻¹ (kinetic energy 64% Na, 25% O and 12% Si), 0.46 from that at 269 cm⁻¹ (48% Na and 46% O) and 0.37 from that at 245 cm⁻¹ (71% Na, 17% O and 12% Si). The polar vibrations' mean frequency, weighted by what each adds and taken over inverse squares, is 273 cm⁻¹.", "The lowest optical vibration's kinetic energy is 52% Na and 43% O, and the highest one's 53% O and 47% Si."]}, "run_times": {"this_property": ["r²SCAN DFPT Γ-point phonons, permittivity and Born charges with their ground state (12 atoms, 72 k-points, further k-points of its own for the field's response): 60 s on 4 vCPUs (AMD EPYC)."]}}